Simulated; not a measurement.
{"formula": "Ba2MgAg3Sb4", "space_group": "P-4m2", "property": "electric field gradients and quadrupole couplings", "method": {"name": "r²SCAN+rVV10", "program": "dft", "known_error": "In our tests on 74 crystals, 83 quadrupole couplings of various elements lay typically 10% from the measured ones, and within 25% four times in five, though small ones can be far off."}, "notes": ["The gradients are for atoms at rest. Vzz is the tensor's principal value of largest size. A coupling is the size of eQVzz/h, for the isotope's tabulated quadrupole moment Q (Stone, IAEA, INDC(NDS)-0833, 2021). A site's number counts its element's sites in the structure's order.", "Spin–orbit coupling is left out, which can move the gradients at and beside Sb. In our tests it moved some heavy elements' by next to nothing, and Bi's in Bi₂Se₃ by over half."], "caution": "Some of these results are doubtful; see the notes after them.", "structure": {"cell": {"a": 4.832, "c": 11.725}, "sites": [["Ba", "2g", 0, 0.5, 0.2577], ["Mg", "1a", 0, 0, 0], ["Ag", "1b", 0.5, 0.5, 0], ["Ag", "2g", 0, 0.5, 0.6303], ["Sb", "1c", 0.5, 0.5, 0.5], ["Sb", "1d", 0, 0, 0.5], ["Sb", "2g", 0, 0.5, 0.8639]], "relaxed_in": "r²SCAN+rVV10", "starting_structure": "a calculated one from the Alexandria database"}, "values": {"sites": {"Ba": {"Vzz_1e21_V_per_m2": 2.99, "asymmetry": 0.2, "isotope": "137Ba", "quadrupole_coupling_size_MHz": 17.1, "highest_NQR_line_MHz": 8.6}, "Mg": {"Vzz_1e21_V_per_m2": -0.23, "asymmetry": 0.0, "isotope": "25Mg", "quadrupole_coupling_size_MHz": 1.12, "highest_NQR_line_MHz": 0.337}, "Ag1": {"Vzz_1e21_V_per_m2": -0.93, "asymmetry": 0.0}, "Ag2": {"Vzz_1e21_V_per_m2": -3.82, "asymmetry": 0.07}, "Sb1": {"Vzz_1e21_V_per_m2": -30.4, "asymmetry": 0.0, "Vzz_axis": "along c", "isotope": "121Sb", "quadrupole_coupling_size_MHz": 399, "highest_NQR_line_MHz": 120}, "Sb2": {"Vzz_1e21_V_per_m2": -29.9, "asymmetry": 0.0, "Vzz_axis": "along c", "isotope": "121Sb", "quadrupole_coupling_size_MHz": 392, "highest_NQR_line_MHz": 118}, "Sb3": {"Vzz_1e21_V_per_m2": -6.42, "asymmetry": 0.97, "isotope": "121Sb", "quadrupole_coupling_size_MHz": 84.3, "highest_NQR_line_MHz": 22.4}}}, "ground_state": {"method": "r²SCAN+rVV10", "program": "dft", "energy_above_hull_meV_per_atom": 7, "magnetic_order": "none"}, "notes_on_the_results": {"notes": ["By Löwdin's projections, Sb1's p orbital along the axis of Vzz holds 1.42 electrons, and the two across it 1.10 each on average; Sb2's p orbital along the axis of Vzz holds 1.41 electrons, and the two across it 1.11 each on average; Sb3's p orbital along the axis of Vzz holds 1.49 electrons, and the two across it 1.42 each on average. These counts move charge from anions to cations, so they compare only between sites with like neighbours, and to about 0.03 electron. In our tests such counts followed large changes of a gradient, but not always those of about 10%.", "At Ba, Mg, Ag1 and Ag2, a coarser mesh of k-points may change the gradient by up to a quarter, or by 0.04 × 10²¹ V/m² where it is small.", "Where the asymmetry is near 1, Vzz's sign and axis say little."]}, "run_times": {"this_property": ["r²SCAN+rVV10 single point with electric field gradients, 2 runs (10 atoms): 21 s (726 k-points) and 32 s (1,440 k-points) on 16 vCPUs (AMD EPYC).", "r²SCAN+rVV10 single point (10 atoms, 300 k-points): 47 s on 4 vCPUs (AMD EPYC).", "Together these used 17 vCPU-minutes."]}}